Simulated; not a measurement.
{"formula": "Y2V2O7", "space_group": "P-1", "property": "lattice thermal conductivity", "of": {"temperature_K": 300}, "method": {"name": "the phonons' Boltzmann equation with three-phonon, four-phonon and isotope scattering but none by spins, and wave-like tunnelling between branches, on forces from r²SCAN+U", "program": "The DFT code, phono3py 4.13 and FourPhonon 1.3, with our own scripts for the force constants", "known_error": "In our test of r²SCAN near 300 K on 44 crystals that are bonded in three dimensions, it lay typically 13% above single crystals' measured values and 50% above polycrystals', and one in ten was off by a factor of 2. None of those was a metal or a magnet, or held hydrogen."}, "notes": ["The crystal is taken as perfectly ordered, and any mixing of its elements on one kind of site, as in a solid solution, would usually lower the conductivity, and greatly if their masses differ widely.", "The conductivity is a mean over directions, for the perfect lattice as it is at 0 K, whether or not that survives to this temperature.", "The force constants were fitted to the forces in 70 randomly displaced supercells, with Born charges found by perturbation theory with PBEsol+U, on the crystal as relaxed in that, with a U of 2.4 eV on V.", "The forces are those of the ferromagnetic state that was calculated, at 0 K. Heat that the spins carry is left out, and so is their scattering of phonons. That scattering would lower the lattice's part, above all where the spins are disordered. In our test at 300 K, MnF₂, MnO and MnTe, and NiO and Fe₂O₃ with a U, came out at 0.7 to 1.4 times their measured conductivities, but Cr₂O₃ at 3.4 times.", "The strongest bonds set the cubic forces' share, which says little of a loosely held atom.", "The carriers' medians are weighted by the heat that each mode carries, and that of the free path needn't be the product of the other two. These medians follow whichever modes still carry the heat, so more scattering can raise them.", "Branches are counted from the lowest at each wavevector.", "The phonons' mesh has 315 wavevectors, and a listed mode's share of the heat is that of all its equivalent wavevectors together. The modes nearest Γ also stand for the longer waves that the mesh misses, so their shares, and those of the lowest frequencies, depend on the mesh.", "Tunnelling between branches is in the conductivity, and is left out of the shares of the heat and of the medians.", "An element's sites are numbered in the order in which the structure lists them.", "The heat capacity and the diffusivity too are the vibrations' alone.", "Wavevectors q are in the reciprocal axes of the conventional cell.", "The remaining notes are on the crystal's structure and ground state.", "In our tests on oxides, the gap in r²SCAN with a U missed measured ones by 0.5 eV on average, and was about as often too wide as too narrow.", "r²SCAN+U can choose the wrong magnetic order, or give one to a crystal that really has none.", "With a U, an order of the d orbitals can distort a crystal far more than it really does."], "caution": "The crystal's structure or ground state is in some doubt; see the notes after the results.", "structure": {"cell": {"a": 5.787, "b": 7.261, "c": 8.158, "alpha": 82.98, "beta": 81.17, "gamma": 71.27}, "sites": [["Y", "2i", 0.1805, 0.3525, 0.3456], ["Y", "2i", 0.2016, 0.8407, 0.8437], ["V", "2i", 0.2325, 0.8354, 0.4417], ["V", "2i", 0.2865, 0.3072, 0.8994], ["O", "2i", 0.0521, 0.0851, 0.3514], ["O", "2i", 0.0947, 0.6436, 0.4252], ["O", "2i", 0.1118, 0.1436, 0.9347], ["O", "2i", 0.1259, 0.5468, 0.835], ["O", "2i", 0.4163, 0.3035, 0.08], ["O", "2i", 0.4439, 0.7974, 0.6032], ["O", "2i", 0.483, 0.7788, 0.2488]], "relaxed_in": "r²SCAN+U (U = 1 eV on V)", "starting_structure": "a calculated one from the Materials Project"}, "values": {"conductivity_W_per_m_K": 6.7, "conductivity_by_axis_W_per_m_K": {"a": 6.5, "b": 6.4, "c": 6.6}, "principal_conductivities_W_per_m_K": [5.8, 6.7, 7.6], "isotopically_pure_conductivity_W_per_m_K": 6.7, "conductivity_in_100_nm_grains_W_per_m_K": 4.3, "conductivity_by_axis_within_one_100_nm_grain_W_per_m_K": {"a": 4.1, "b": 4.1, "c": 4.3}, "frequency_below_which_heat_is_carried_in_100_nm_grains_cm-1": {"50%": 72, "90%": 192}, "percent_of_heat_by_the_lowest_three_branches_in_100_nm_grains": 63, "lattice_thermal_diffusivity_mm2_per_s": 3.1, "isochoric_heat_capacity_MJ_per_m3_K": 2.18, "heat_carriers": {"median_free_path_nm": 48, "median_speed_km_per_s": 3.2, "median_lifetime_ps": 12, "percent_of_heat_capacity_that_carries_half_the_heat": 0.85}, "frequency_below_which_heat_is_carried_cm-1": {"50%": 57, "90%": 148}, "percent_of_heat_by_frequency_cm-1": {"0 to 25": 12, "25 to 50": 30, "50 to 75": 26, "75 to 100": 14, "100 to 125": 6, "125 to 150": 3, "150 to 175": 2, "175 to 200": 1, "200 to 225": 1, "225 to 250": 1, "over 250": 5}, "percent_of_heat_by_branch": {"1": 32, "2": 27, "3": 17, "4": 6, "5": 2, "6": 2, "7 to 66": 15}, "modes_that_carry_the_most_heat": [{"branch": 2, "at": "q = (0, 1/7, 0)", "equivalent_wavevectors": 2, "frequency_cm-1": 22, "speed_km_per_s": 3.2, "lifetime_ps": 140, "percent_of_heat": 3.1}, {"branch": 1, "at": "q = (0, 1/7, 0)", "equivalent_wavevectors": 2, "frequency_cm-1": 21, "speed_km_per_s": 3.6, "lifetime_ps": 95, "percent_of_heat": 2.7}, {"branch": 1, "at": "q = (1/9, 1/7, 0)", "equivalent_wavevectors": 2, "frequency_cm-1": 23, "speed_km_per_s": 3.8, "lifetime_ps": 80, "percent_of_heat": 2.5}, {"branch": 3, "at": "q = (0, 1/7, 0)", "equivalent_wavevectors": 2, "frequency_cm-1": 47, "speed_km_per_s": 6.6, "lifetime_ps": 23, "percent_of_heat": 2.1}, {"branch": 1, "at": "q = (0, 0, 1/5)", "equivalent_wavevectors": 2, "frequency_cm-1": 24, "speed_km_per_s": 3.2, "lifetime_ps": 67, "percent_of_heat": 2.0}, {"branch": 2, "at": "q = (0, 0, 1/5)", "equivalent_wavevectors": 2, "frequency_cm-1": 31, "speed_km_per_s": 4.1, "lifetime_ps": 39, "percent_of_heat": 1.8}, {"branch": 3, "at": "q = (1/9, 0, 0)", "equivalent_wavevectors": 2, "frequency_cm-1": 46, "speed_km_per_s": 6.6, "lifetime_ps": 19, "percent_of_heat": 1.8}, {"branch": 2, "at": "q = (1/9, 1/7, 0)", "equivalent_wavevectors": 2, "frequency_cm-1": 30, "speed_km_per_s": 4.1, "lifetime_ps": 43, "percent_of_heat": 1.6}], "heat_capacity_weighted_anharmonic_linewidth_percent_of_frequency": 1.7, "cubic_forces_at_classical_thermal_displacements_percent_of_harmonic": 16, "four_phonon_percent_of_heat_carrying_phonons_scattering": 6, "tunnelling_percent_of_conductivity": 6}, "ground_state": {"method": "r²SCAN+U", "program": "dft", "energy_above_hull_meV_per_atom": 79, "magnetic_order": "ferromagnetic", "kind_of_order_is_decided_in_this_method": false}, "notes_on_the_results": {"notes": ["The direction of the lowest principal value lies 38° from a.", "The conductivity would be 7% higher without four-phonon scattering, and unchanged in the relaxation-time approximation.", "Our own correction for the longest sound waves, which phono3py's mesh samples poorly, gives 14% of the conductivity.", "The grains' walls are taken to scatter every phonon. The conductivity in grains includes 0.41 W/(m K) of tunnelling, which was calculated again with the walls' scattering added to the modes' widths. The values by axis within one grain include tunnelling.", "Tunnelling isn't calculated again for the mean values without four-phonon scattering and with one isotope of each element, but is held at 0.40 W/(m K).", "By the fitted force constants, the lowest optical mode at Γ is 86 cm⁻¹, with 48% of its kinetic energy on Y (33% on Y2 and 15% on Y1), 41% on O (11% on O2) and 11% on V; and the lowest mode of the waves that double the cell, at q = (1/2, 0, 0), is 50 cm⁻¹, moving the atoms mostly along b, with 55% of its kinetic energy on Y (35% on Y1 and 20% on Y2), 24% on V (17% on V1) and 21% on O. A mode can be low because its atoms are heavy, so these shares needn't show which atom is held most loosely.", "A separate calculation of its harmonic spectrum, by frozen waves, found no imaginary mode at its own wavevectors.", "The remaining notes are on the crystal's structure and ground state.", "The crystal's relaxation began in space group C2/m with 11 atoms in the primitive cell, and didn't keep that symmetry.", "Another structure of this formula, one from the Materials Project in space group Fd-3m, lies 39 meV per atom below the crystal.", "The magnetic order is undecided, since an order that lay near or below parallel spins in rougher runs has no final run on this structure."]}, "run_times": {"this_property": ["Drawing of randomly displaced supercells: 5 s on 4 vCPUs (AMD EPYC).", "r²SCAN+U single point, 74 runs (spin-polarised): from 60 s (132 atoms, 3 k-points) to 37 min (220 atoms, 2×2×2 k-mesh) on 16 vCPUs (AMD EPYC), summing to 6.0 h.", "PBEsol+U single point, 5 runs (spin-polarised): from 16 s (44 atoms, 16 k-points) to 75 s (44 atoms, 96 k-points) on 16 vCPUs (AMD EPYC), summing to 3.2 min.", "PBEsol+U search for the lowest filling of the orbitals (44 atoms, 6 k-points, spin-polarised, light settings): 9.0 min on 4 vCPUs (AMD EPYC).", "PBEsol+U relaxation (44 atoms, 30 k-points, spin-polarised, 9 steps): 2.0 min on 16 vCPUs (AMD EPYC).", "PBEsol+U single point with band energies, 2 runs (22 atoms, 140 k-points, spin-polarised): 30 s (bands at 37 k-points) and 57 s (bands at 230 k-points) on 16 vCPUs (AMD EPYC).", "PBEsol+U DFPT permittivity and Born charges with their ground state (22 atoms, 72 k-points, further k-points of its own for the field's response, spin-polarised): 2.2 min on 16 vCPUs (AMD EPYC).", "phono3py and FourPhonon, phonon Boltzmann transport with three-phonon scattering and randomly sampled four-phonon processes, after a fit of force constants to given forces (22 atoms, 315 three-phonon q-points): 17 min on 16 vCPUs (AMD EPYC).", "Together these used 104 vCPU-hours."]}}